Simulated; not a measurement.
{"formula": "Sr2Pt3AuZn4", "space_group": "P-4m2", "property": "Bader charges", "method": {"name": "r²SCAN, with Bader's analysis of the density", "program": "our DFT code", "known_error": "In our tests on over 100 crystals, our DFT code's and VASP's mean charges of an element differed by 0.01 e in the median, and by about 0.3 e at most, in perchlorates, where our DFT code's match a calculation with all the electrons."}, "notes": ["Sites are numbered by element in the order of the structure's list, and are given only where an element's atoms differ by 0.05 e or more.", "A Bader charge is not an oxidation state: in a salt it's usually smaller, and in an alloy it also counts how the atoms share the space.", "Our own script averages the atoms' charges, and gives any maximum of the density on a bond between two like atoms of a non-metal or metalloid to those atoms.", "Electrons between the atoms, as in an electride, count as an atom's unless the density has a maximum there.", "The values leave out spin–orbit coupling."], "structure": {"cell": {"a": 4.397, "c": 10.297}, "sites": [["Sr", "2g", 0, 0.5, 0.2503], ["Pt", "1a", 0, 0, 0], ["Pt", "2g", 0, 0.5, 0.6264], ["Au", "1b", 0.5, 0.5, 0], ["Zn", "1c", 0.5, 0.5, 0.5], ["Zn", "1d", 0, 0, 0.5], ["Zn", "2g", 0, 0.5, 0.869]], "relaxed_in": "r²SCAN", "starting_structure": "a calculated one from the Alexandria database"}, "values": {"mean_charges_e": {"Sr": 1.45, "Pt": -1.19, "Au": -0.7, "Zn": 0.34}, "charges_of_unlike_sites_e": {"Pt1": -0.95, "Pt2": -1.31}, "mean_basin_volumes_Å3": {"Sr": 18.2, "Pt": 27.0, "Au": 23.9, "Zn": 14.4}}, "ground_state": {"method": "r²SCAN", "program": "our DFT code", "energy_above_hull_meV_per_atom": 23, "magnetic_order": "none"}, "run_times": {"this_property": ["Our DFT code, r²SCAN single point with Bader charges (10 atoms, 432 k-points): 46 s on 4 vCPUs (AMD EPYC)."]}}